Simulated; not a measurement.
{"formula": "Ca2Rh3O8", "space_group": "C2/m", "property": "surface energy and band edges", "of": {"face": "(1 0 0)", "termination": "Ca, with 4 O at 1.26 Å beneath it as cut"}, "method": {"name": "r²SCAN on a slab, with HSE06 for the band edges that are marked so", "program": "dft", "known_error": "Magnets with a gap are untested, and on ten faces of other crystals ionisation energies were on average 0.8 eV too low in r²SCAN and 0.4 eV off in HSE06, and up to 1.7 and 1.1 too low."}, "notes": ["The slab was started in the crystal's magnetic order, and no other was tried at the face.", "The band edges are the crystal's own, and leave out the face's states in the gap.", "The moments are sizes, for each element's outermost atoms, however deep those lie. Each is within a sphere whose radius is about 0.4 of its atom's shortest bond, so a change in that bond at the face changes the value by that alone.", "The cut breaks 18.8 Ca–O (2.36 to 2.42 Å) bonds per nm², for the two new faces together.", "The slab's atoms weren't shaken in DFT, so any distortion that orders the orbitals at the face may have been missed. In our tests with a U on six faces whose ions have a choice of orbitals, shaking lowered two surface energies, by 12 and 23%.", "The slab is bare and stoichiometric. A learned potential (PET-OMat) chose its cut and starting positions, from which r²SCAN relaxed it, with its middle held. A reconstruction may have been missed.", "The remaining notes are on the crystal's structure and ground state.", "r²SCAN can choose the wrong magnetic order, or give one to a crystal that really has none."], "caution": "Some of these results are doubtful; see the notes after them.", "values": {"surface_energy_J_per_m2": 0.9, "ionisation_energy_eV": 4.26, "electron_affinity_eV": 3.92, "ionisation_energy_hse06_eV": 5.33, "electron_affinity_hse06_eV": 3.76, "gap_at_face_eV": 0.17, "filled_surface_states_above_valence_top_eV": 0.17, "tensile_surface_stress_averaged_over_directions_N_per_m": -1.7, "outer_atoms_move_out_from_slab_middle_A": {"Ca": {"least": -1.56, "greatest": -0.27}}, "moment_within_spheres_of_topmost_atoms_μB": {"Rh": 0.43}, "their_moment_within_spheres_in_the_crystal_μB": {"Rh": 0.45}}, "structure": {"cell": {"a": 10.984, "b": 6.149, "c": 5.197, "beta": 110.42}, "sites": [["Ca", "4i", 0.2751, 0, 0.8369], ["Rh", "2a", 0, 0, 0], ["Rh", "4h", 0, 0.2564, 0.5], ["O", "4i", 0.0999, 0, 0.4137], ["O", "4i", 0.3992, 0, 0.5564], ["O", "8j", 0.1052, 0.2226, 0.8966]], "relaxed_in": "r²SCAN", "starting_structure": "a calculated one from the Alexandria database", "slab": {"atoms": 104, "thickness_A": 20.6, "surface_cell": {"a": 8.03, "b": 8.07, "gamma": 80.4}}}, "ground_state": {"method": "r²SCAN", "program": "dft", "energy_above_hull_meV_per_atom": 17, "magnetic_order": "antiferromagnetic"}, "notes_on_the_results": {"notes": ["Those differ slightly, which adds to the error of any difference between the runs, and can by itself fail a check.", "Relaxing moves Ca atoms by up to 1.6 Å, so the values are of a face that has rearranged, and may no longer end as it was cut.", "The remaining notes are on the crystal's structure and ground state.", "In its magnetic order, a distortion strains the crystal by up to 0.3% and shifts atoms by up to 0.01 Å, which is averaged out in the structure that is given.", "Without a U, the gap in r²SCAN of a compound with moments on an open d shell can be several times too narrow.", "The ground state leaves out spin–orbit coupling, which is strong on Rh, and can change or remove the moments, and with them the order and any gap."]}, "run_times": {"this_property": ["The learned potential PET-OMat, first guess at the structure, which DFT may not use (26 atoms): 10 s on 4 vCPUs (AMD EPYC).", "The learned potential PET-OMat, screening and relaxations of candidate slabs, 4 runs: from 98 s (at most 96 atoms, 1 face) to 9.6 min (at most 200 atoms, 9 faces) on 16 vCPUs, summing to 18 min.", "r²SCAN relaxation in a fixed cell, 5 runs (spin-polarised, cell with vacuum): from 74 s (52 atoms, 12 k-points, 6 steps) to 3.2 min (78 atoms, 9 k-points, 7 steps) on 16 vCPUs, summing to 9.8 min.", "r²SCAN single point, 12 runs (spin-polarised): from 23 s (52 atoms, 6 k-points, cell with vacuum) to 7.3 min (78 atoms, 20 k-points, cell with vacuum) on 16 vCPUs, summing to 27 min.", "r²SCAN single point with band energies, 5 runs (spin-polarised): from 7 s (26 atoms, 24 k-points, bands at 1 k-point) to 5.8 min (78 atoms, 20 k-points, bands at 17 k-points, cell with vacuum) on 16 vCPUs, summing to 16 min.", "HSE06 single point with band energies (26 atoms, 24 k-points, bands at 4 k-points, spin-polarised): 56 s on 16 vCPUs (AMD EPYC).", "HSE06 single point, 3 runs (spin-polarised, cell with vacuum): from 5.6 min (52 atoms, 6 k-points) to 8.6 min (78 atoms, 4 k-points) on 16 vCPUs (Intel Xeon), summing to 22 min.", "r²SCAN relaxation in a fixed cell, with its SCF unconverged (52 atoms, 12 k-points, spin-polarised, cell with vacuum): 6.9 min on 16 vCPUs (AMD EPYC).", "r²SCAN relaxation in a fixed cell (52 atoms, 12 k-points, spin-polarised, cell with vacuum, 11 steps): 64 min on 32 vCPUs (Intel Xeon).", "Together these used 61 vCPU-hours.", "These runs were for 3 cuts of its faces together."]}}